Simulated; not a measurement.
{"material": "amorphous SiO₂/largely crystalline HfO₂ with an oxide layer of 50% B and 50% Sc, at 10.9×10¹⁴ cations/cm²", "family": "thinner and thicker dipole layers between amorphous silica and largely crystalline hafnia", "design": {"dopant": "Sc", "codopant": "B", "share": 50, "cations": 12}, "added_cations_1e14_per_cm2": {"B": 5.44, "Sc": 5.44}, "method": "Learned potentials made this structure. NEP89 quenched the two films, and PET-MAD relaxed them, and then, with every mass set to 25 u, melted the middle of the stack at 5000 K, held it at 3200 K for 4.5 ps, cooled it to 1400 K in 9 ps and then to 100 K, and relaxed it. r²SCAN at 500 eV (PAW, Γ point, dipole correction) then relaxed it for up to 12 steps, towards 0.12 eV/Å. Atoms tagged 0 stayed where the potentials put them, and those tagged 2 moved as one body. The undoped stacks' and crystalline oxides' values were calculated beforehand in the DFT code, with the same PAW files. A threshold shift is the vacuum step of a blank, which is the same stack with a layer of HfO₂, less this stack's. The blank's layer has as many cations as this one. What HSE06 adds to the blank is taken from a blank with eight. No cell was tested for whether bonds still join the silica to the hafnia.", "check_against_measurements": "At this dose the method failed its check. With La, Al and Y, mean shifts from the blank were 0.37 V off, where predicting no shift gives 0.29, though the three came out in the measured order. From the stack with no layer, which wasn't the check's zero, they were 0.20 V off. The measured values were interpolated or scaled from other doses, and the other elements and quantities are unchecked at this one. No measured shift was compared for B. Measured with Sc alone, in other stacks: −0.05 V for a whole film of its oxide, with fixed charge taken out (Adachi et al., ECS Transactions 11(4), 157, 2007).", "limits": "There is no silicon channel, gate metal or fixed charge, and the layer was put at the interface by hand. The potentials have no explicit long-range electrostatics. PET-MAD's energies favour large dipoles more than r²SCAN's do, so it probably exaggerates differences between layers. The slab's free faces can set its gap. The melt's height is fixed by an assumed volume for each oxide, which the added thickness mostly repeats.", "note": "This is one small glass. Its step scatters from glass to glass by 0.6 to 1.2 V, depending on the layer, so only the mean of many is a prediction. A state's shares are as the DFT code divides it among the atoms, and another division would give other shares.", "zero_of_the_shifts": "The blank only adds HfO₂ to HfO₂, which should shift nothing, yet its vacuum step lies 0.41 ± 0.05 V from that of the stack with no layer, for an unknown cause. So the zero of these shifts is unsure by about that much, and those from the blank were mostly more negative than the measured ones. This layer's mean shift is negative from the blank and positive from the stack with no layer, so the calculation doesn't show which way it moves a threshold.", "threshold_shift_of_all_cells_V": {"mean": -0.246, "standard_error": 0.081, "cells": 127, "mean_from_the_stack_with_no_layer": 0.161}, "r2SCAN": {"vacuum_step_hafnia_less_silica_eV": -1.055, "slab_gap_eV": 4.079, "highest_filled_state_shares": {"O": 0.94, "Si": 0.0, "Hf": 0.03, "Sc": 0.02, "B": 0.02}, "lowest_empty_state_shares": {"O": 0.41, "Si": 0.0, "Hf": 0.57, "Sc": 0.01, "B": 0.0}, "threshold_shift_V": -0.801, "largest_force_left_eV_per_angstrom": 0.077, "dopants": {"B": {"effective_coordination_number": 2.95, "oxygen_bond_angstrom": 1.371, "share_of_its_oxygens_on_Si": 0.17, "share_of_its_oxygens_on_Hf": 0.67}, "Sc": {"effective_coordination_number": 4.83, "oxygen_bond_angstrom": 2.069, "share_of_its_oxygens_on_Si": 0.29, "share_of_its_oxygens_on_Hf": 0.58}}, "Si_O_Si_bridges": 43, "oxygens_on_one_Si": 10, "O_O_bonds": 0}, "structure_from_the_learned_potentials": {"cell_angstrom": [10.5, 10.5, 30.0], "elements": "O O Si O O Si O Si Si O O O Si O O O O O O O O O O Si O O O O O Si Si O Si Si O O O O Si O O O O Si Si O Si Si Si O O Si Si O Si O O O Si O O O Si O Si O O Si O O O Si O O Hf O O O Hf O Hf O O O O O O Hf O O Hf O O O O O Hf O Hf O Hf O Hf O Hf Hf O Hf Hf Hf O Hf O O Hf O O Hf O Hf O Hf O O O O O O O O Hf Hf O Hf O O O O Hf O Hf O O O Sc Sc O O Sc O B O B O O O O B O O Sc O B B O O Sc O Sc O O O B O", "tags": "101110010000011110111100011001100101111000100010100000101101001000011010121221211211122112111121122211222212222121212122112212211112111222211212111111111111111111111111111111", "positions_angstrom": [[7.042, 6.032, 10.68], [4.267, 9.809, 8.911], [2.978, 1.231, 12.026], [8.595, 5.38, 14.611], [1.727, 2.068, 12.658], [1.011, 0.326, 6.864], [6.202, 9.382, 6.991], [6.278, 8.568, 12.92], [4.406, 6.244, 7.333], [1.91, 1.123, 5.762], [3.037, 5.492, 7.723], [6.726, 3.792, 5.303], [10.164, 8.204, 6.751], [1.139, 6.445, 10.088], [7.569, 0.99, 11.475], [2.89, 10.225, 12.667], [10.094, 1.992, 11.294], [7.624, 4.59, 7.721], [2.146, 9.048, 10.477], [9.828, 7.317, 13.482], [4.241, 2.066, 12.474], [2.844, 1.025, 10.396], [8.337, 10.475, 7.981], [10.288, 6.881, 9.293], [7.386, 8.302, 9.03], [2.005, 4.024, 9.516], [7.301, 8.402, 11.671], [5.408, 3.419, 7.585], [9.9, 5.67, 8.287], [1.964, 9.019, 12.106], [6.829, 4.557, 11.304], [10.489, 1.35, 7.569], [3.357, 1.663, 6.289], [1.892, 5.148, 10.673], [8.288, 2.269, 6.65], [0.91, 4.46, 11.85], [3.307, 5.634, 11.35], [3.732, 5.515, 13.898], [7.68, 7.505, 10.421], [9.252, 4.658, 5.799], [2.946, 2.609, 7.57], [0.332, 9.541, 6.138], [2.392, 7.589, 12.762], [2.288, 4.052, 7.898], [7.985, 3.82, 6.331], [8.599, 2.178, 9.285], [8.535, 2.158, 10.892], [4.647, 9.438, 7.37], [2.77, 10.185, 9.471], [0.233, 6.815, 6.116], [1.908, 10.267, 8.088], [6.268, 4.406, 8.574], [8.918, 1.454, 7.888], [4.84, 5.424, 5.967], [2.797, 5.218, 15.256], [10.433, 8.205, 8.365], [4.959, 7.607, 12.551], [6.161, 3.768, 10.043], [7.622, 9.087, 7.645], [9.261, 7.183, 10.469], [4.16, 0.255, 6.517], [5.475, 5.844, 8.541], [0.414, 2.895, 12.34], [4.175, 7.852, 7.123], [10.364, 5.351, 6.754], [8.543, 8.26, 6.592], [1.026, 4.237, 6.897], [3.687, 6.607, 12.637], [6.137, 4.536, 12.741], [4.233, 2.712, 5.373], [6.716, 1.948, 13.458], [5.255, 3.833, 5.988], [8.472, 5.744, 19.318], [6.722, 0.815, 24.637], [6.916, 2.415, 20.546], [6.725, 4.314, 24.646], [1.471, 0.813, 24.637], [5.562, 0.957, 20.936], [2.766, 9.555, 24.268], [1.266, 5.629, 14.993], [6.886, 6.317, 20.542], [9.492, 2.563, 22.878], [5.538, 2.832, 19.072], [8.088, 0.608, 20.562], [8.149, 2.45, 18.886], [9.163, 7.815, 24.689], [6.77, 6.061, 22.685], [1.954, 2.518, 16.995], [5.456, 9.664, 19.048], [6.767, 9.565, 22.68], [1.793, 2.64, 20.513], [0.288, 7.752, 20.906], [1.562, 0.788, 15.745], [5.693, 7.835, 21.138], [6.771, 2.571, 22.683], [2.82, 0.754, 20.185], [6.794, 2.806, 17.142], [1.519, 6.059, 22.685], [2.769, 2.559, 24.271], [6.723, 7.816, 24.638], [6.684, 9.542, 20.561], [5.948, 4.333, 21.027], [8.018, 9.561, 24.263], [4.239, 9.557, 22.878], [0.105, 0.813, 23.163], [8.019, 2.561, 24.267], [0.709, 6.324, 18.703], [8.019, 6.062, 24.27], [2.767, 6.056, 24.272], [0.104, 7.812, 23.164], [3.912, 7.809, 24.695], [4.394, 4.564, 19.508], [3.917, 4.307, 24.697], [5.676, 6.017, 19.097], [5.353, 7.809, 23.167], [0.744, 2.218, 18.814], [4.241, 6.059, 22.884], [1.94, 7.329, 17.404], [1.47, 7.808, 24.64], [0.108, 4.312, 23.168], [2.957, 8.071, 21.047], [1.544, 9.613, 20.547], [9.163, 0.809, 24.688], [9.49, 9.563, 22.872], [6.102, 3.543, 15.383], [3.911, 0.804, 24.69], [1.521, 2.569, 22.684], [0.436, 9.265, 12.598], [0.424, 4.183, 21.007], [0.358, 0.89, 21.022], [4.575, 0.862, 18.832], [5.358, 4.311, 23.171], [0.022, 8.017, 16.965], [9.645, 1.038, 19.259], [2.997, 3.616, 15.545], [4.243, 2.561, 22.884], [1.517, 9.56, 22.681], [9.166, 4.31, 24.691], [5.352, 0.809, 23.165], [3.166, 6.405, 19.308], [9.661, 7.61, 18.92], [1.474, 4.312, 24.645], [8.01, 8.131, 20.052], [9.491, 6.062, 22.881], [8.421, 7.282, 15.191], [10.362, 5.391, 13.693], [7.345, 4.719, 17.442], [3.033, 3.272, 18.55], [1.461, 5.862, 20.645], [3.03, 4.272, 20.922], [9.587, 2.127, 16.447], [2.605, 8.629, 18.855], [10.12, 8.639, 13.505], [8.283, 6.936, 17.331], [8.381, 2.414, 15.877], [10.431, 9.631, 19.084], [0.12, 2.978, 16.387], [3.112, 7.696, 19.783], [3.233, 6.129, 16.508], [9.641, 0.87, 17.109], [7.846, 3.532, 14.205], [8.197, 3.661, 11.511], [6.765, 0.876, 12.632], [2.444, 10.462, 16.421], [2.232, 9.133, 16.28], [5.71, 1.186, 17.228], [4.93, 3.302, 13.813], [9.974, 3.335, 13.568], [0.099, 9.826, 16.148], [9.558, 9.306, 14.578], [6.883, 8.024, 14.3], [6.086, 10.196, 12.923], [7.966, 5.746, 17.983], [3.101, 0.69, 17.375]]}, "structure_after_r2SCAN": {"cell_angstrom": [10.5, 10.5, 30.0], "elements": "O O Si O O Si O Si Si O O O Si O O O O O O O O O O Si O O O O O Si Si O Si Si O O O O Si O O O O Si Si O Si Si Si O O Si Si O Si O O O Si O O O Si O Si O O Si O O O Si O O Hf O O O Hf O Hf O O O O O O Hf O O Hf O O O O O Hf O Hf O Hf O Hf O Hf Hf O Hf Hf Hf O Hf O O Hf O O Hf O Hf O Hf O O O O O O O O Hf Hf O Hf O O O O Hf O Hf O O O Sc Sc O O Sc O B O B O O O O B O O Sc O B B O O Sc O Sc O O O B O", "tags": "101110010000011110111100011001100101111000100010100000101101001000011010121221211211122112111121122211222212222121212122112212211112111222211212111111111111111111111111111111", "positions_angstrom": [[7.029, 6.107, 10.676], [4.267, 9.809, 8.911], [3.126, 1.359, 11.965], [8.769, 5.555, 14.455], [1.848, 2.148, 12.606], [1.011, 0.326, 6.864], [6.202, 9.382, 6.991], [6.356, 8.715, 12.847], [4.406, 6.244, 7.333], [1.91, 1.123, 5.762], [3.037, 5.492, 7.723], [6.726, 3.792, 5.303], [10.164, 8.204, 6.751], [1.183, 6.501, 10.023], [7.769, 1.107, 11.57], [3.076, 10.349, 12.607], [10.251, 2.185, 11.189], [7.624, 4.59, 7.721], [2.15, 9.158, 10.478], [10.025, 7.481, 13.439], [4.364, 2.235, 12.401], [2.932, 1.12, 10.339], [8.337, 10.475, 7.981], [10.288, 6.881, 9.293], [7.386, 8.302, 9.03], [2.058, 4.058, 9.521], [7.43, 8.518, 11.647], [5.408, 3.419, 7.585], [9.9, 5.67, 8.287], [2.082, 9.175, 12.104], [6.882, 4.619, 11.273], [10.489, 1.35, 7.569], [3.357, 1.663, 6.289], [2.011, 5.257, 10.61], [8.288, 2.269, 6.65], [1.116, 4.594, 11.849], [3.428, 5.826, 11.196], [3.936, 5.734, 13.734], [7.716, 7.551, 10.428], [9.252, 4.658, 5.799], [2.946, 2.609, 7.57], [0.332, 9.541, 6.138], [2.49, 7.724, 12.708], [2.288, 4.052, 7.898], [7.985, 3.82, 6.331], [8.599, 2.178, 9.285], [8.668, 2.26, 10.884], [4.647, 9.438, 7.37], [2.793, 10.256, 9.458], [0.233, 6.815, 6.116], [1.908, 10.267, 8.088], [6.268, 4.406, 8.574], [8.918, 1.454, 7.888], [4.84, 5.424, 5.967], [3.095, 5.46, 15.126], [10.433, 8.205, 8.365], [5.044, 7.814, 12.368], [6.197, 3.795, 10.05], [7.622, 9.087, 7.645], [9.281, 7.165, 10.48], [4.16, 0.255, 6.517], [5.475, 5.844, 8.541], [0.582, 3.035, 12.276], [4.175, 7.852, 7.123], [10.364, 5.351, 6.754], [8.543, 8.26, 6.592], [1.026, 4.237, 6.897], [3.806, 6.788, 12.488], [6.259, 4.604, 12.728], [4.233, 2.712, 5.373], [6.8, 2.054, 13.508], [5.255, 3.833, 5.988], [8.952, 6.153, 19.153], [7.224, 1.271, 24.451], [7.365, 2.846, 20.372], [7.227, 4.77, 24.461], [1.973, 1.268, 24.452], [6.032, 1.384, 20.757], [3.268, 10.011, 24.082], [1.542, 5.81, 14.941], [7.345, 6.751, 20.339], [9.994, 3.018, 22.692], [5.977, 3.236, 18.891], [8.557, 1.043, 20.422], [8.588, 2.847, 18.719], [9.666, 8.27, 24.504], [7.272, 6.517, 22.499], [2.309, 2.818, 16.877], [5.946, 10.092, 18.856], [7.269, 10.02, 22.494], [2.26, 3.103, 20.325], [0.773, 8.184, 20.727], [1.945, 1.09, 15.582], [6.17, 8.276, 20.944], [7.273, 3.027, 22.497], [3.28, 1.204, 20.007], [7.199, 3.192, 17.014], [2.021, 6.514, 22.499], [3.271, 3.014, 24.085], [7.225, 8.272, 24.452], [7.165, 9.971, 20.377], [6.399, 4.778, 20.827], [8.52, 10.017, 24.078], [4.741, 10.013, 22.692], [0.607, 1.268, 22.978], [8.521, 3.016, 24.082], [1.222, 6.7, 18.573], [8.521, 6.517, 24.084], [3.27, 6.512, 24.087], [0.606, 8.267, 22.978], [4.414, 8.264, 24.509], [4.858, 4.986, 19.274], [4.419, 4.763, 24.511], [6.169, 6.427, 18.878], [5.855, 8.265, 22.981], [1.168, 2.649, 18.643], [4.743, 6.515, 22.698], [2.469, 7.707, 17.28], [1.972, 8.264, 24.454], [0.61, 4.768, 22.982], [3.427, 8.488, 20.878], [2.023, 10.064, 20.368], [9.665, 1.265, 24.503], [9.992, 10.018, 22.686], [6.399, 3.871, 15.299], [4.413, 1.259, 24.505], [2.023, 3.024, 22.498], [0.596, 9.497, 12.669], [0.925, 4.643, 20.824], [0.836, 1.356, 20.844], [5.013, 1.255, 18.635], [5.86, 4.767, 22.986], [0.583, 8.444, 16.942], [10.097, 1.44, 19.115], [3.368, 3.854, 15.376], [4.746, 3.017, 22.698], [2.019, 10.015, 22.495], [9.669, 4.766, 24.505], [5.855, 1.265, 22.979], [3.683, 6.883, 19.088], [10.18, 8.002, 18.791], [1.976, 4.767, 24.46], [8.474, 8.565, 19.829], [9.993, 6.517, 22.695], [8.528, 7.453, 15.045], [10.59, 5.544, 13.685], [7.839, 5.095, 17.269], [3.463, 3.678, 18.351], [2.002, 6.319, 20.477], [3.526, 4.729, 20.71], [9.958, 2.448, 16.263], [3.092, 9.098, 18.69], [10.288, 8.805, 13.531], [8.812, 7.289, 17.137], [8.725, 2.704, 15.732], [10.899, 10.067, 18.959], [0.494, 3.287, 16.173], [3.617, 8.165, 19.606], [3.618, 6.375, 16.34], [10.053, 1.21, 16.961], [8.031, 3.733, 14.036], [8.286, 3.771, 11.46], [6.886, 0.999, 12.666], [2.86, 10.784, 16.246], [2.735, 9.454, 16.069], [6.072, 1.586, 17.009], [5.108, 3.362, 13.857], [10.128, 3.493, 13.477], [0.481, 10.148, 15.994], [9.723, 9.422, 14.629], [6.92, 8.142, 14.226], [6.168, 10.335, 12.876], [8.476, 6.115, 17.809], [3.483, 1.032, 17.222]]}, "run_times": ["melt and quench of 2 cells with the learned potential PET-MAD, 64 runs (174 atoms): 3,039 to 5,379 s each on 4 vCPUs (AMD EPYC).", "r²SCAN relaxation, 127 runs (174 atoms): 98 to 826 s each on 16 vCPUs (AMD EPYC, Intel Xeon).", "HSE06 single point, 4 runs (174 atoms): 584 to 919 s each on 16 vCPUs (AMD EPYC, Intel Xeon)."]}